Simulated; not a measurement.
{"title": "Diffusion of Os through Pd₂Si, by Pd vacancies", "series": ["Guests in Pd₂Si, on the Pd site", "Os in silicides, on a metal's site"], "method": "Plane-wave PAW DFT in our DFT code, in a neutral periodic cell of the ideal crystal, of fixed size, at 0 K, with no zero-point energy or spin–orbit coupling. The learned potential PET-OMat-S 1.0 proposed starting structures, and gives none of the values. r²SCAN relaxed them with quicker settings: a 2×2×2 k-mesh, a smearing of 0.2 eV, coarser grids, larger cores for a host's late metals, and plane waves that fade out around 390 eV. r²SCAN's energies are single points at those structures, on a 6×6×5 mesh (interpolated from a coarser one) with that cutoff at 570 eV and a search for lower electronic and magnetic states, and are extrapolated from a smearing of 0.1 eV to none. PBEsol, RPBE and optB86b-vdW gave single points on the coarse mesh, with spin only where r²SCAN has moments and with those structures stretched to each one's own lattice, and take r²SCAN's correction for the mesh.", "search": "The potential found 21 forms and tried 59 paths between them. r²SCAN then made 18 relaxations, screened the saddles that could matter by single points, and made 11 climbing-image elastic bands, from bent starts. No saddle's vibrations were calculated. The search allows one vacancy, within 5.1 Å of the guest, and at most one host atom on a wrong site, so it leaves out clusters of vacancies. This is diffusion through the perfect lattice, while in a real film grain boundaries are often much faster.", "definitions": "The migration barrier is the highest saddle of the lowest path found on which the guest can travel without end, over the defect's lowest form. The pair has to travel as a whole, so the vacancy must also get round the guest, or leave it and come back. A binding energy is positive where the two attract. The activation energies are the highest saddle over the lone guest on its site, with and without the cost of making the vacancy, and hold at low temperature while few guests are paired. But where a vacancy costs less than the binding energy, most guests on these sites are paired in equilibrium, so the one with equilibrium vacancies counts from the pair, and equals the migration barrier. Clusters aren't allowed for. A guest that prefers another sort of site has to pay that difference too. A removed host atom goes to a reservoir at either of two limits. Each is where the host meets that pure element (face-centred cubic Pd; diamond-cubic Si) or, if that comes first, where the other element's vacancies cost nothing. Each method has its own limits, which are named as in r²SCAN. These are outer bounds, which ignore antisites, the host's other compounds and any that the guest would form. A relaxation volume is by how much the defect would swell the crystal at a fixed shape (which the bulk modulus also assumes), and directions are on the conventional cell's three axes.", "known_errors": "Against measurements, the main method's activation energies with equilibrium vacancies, taken at a pure element's chemical potential or midway between the two and not at these records' narrower limits, were 51% off on average (2.25 eV, and at worst 101% too high, for Mo in MoSi₂) for 10 cases in TiC, ZrC, NbC, NiAl, MoSi₂, TiSi₂, CoSi₂ and TiN, and 9 were too high. That misses our mark for the values. The other functionals erred alike. The cell's size and the search's limits explain a part. The rest, which wasn't tested, is probably that real samples are off stoichiometry, and diffuse by clusters of defects or along boundaries. So diffusion in a real film may be many decades faster. The barrier wasn't checked apart from the other terms. In tests, a final mesh 1.6 times as dense moved 9 barriers by 0.01 eV on average (0.4% of their size, and 0.03 eV at most), and 21 vacancies' formation energies by 0.03 eV on average (1.4% of their size, and 0.13 eV at most). Cells of twice the size moved 14 barriers by 0.09 eV on average (3.0% of their size, and 0.39 eV at most), and 12 vacancies' formation energies by 0.07 eV on average (2.3% of their size, and 0.29 eV at most). VASP in our DFT code's place moved 7 barriers by 0.01 eV on average (0.3% of their size, and 0.02 eV at most), and 4 vacancies' formation energies by 0.01 eV on average (0.3% of their size, and 0.02 eV at most). The search can miss a lower path or form. Of 53 routes that a test searched again, twice as hard and with other potentials, 4 ended with a saddle or a resting form over 0.1 eV lower, and 2 with one that much higher, by up to 23% of the barrier. Binding energies are less sure in proportion. The denser mesh moved 7 of them by 0.03 eV on average (9% of their size, and 0.06 eV at most), and the larger cells moved 10 by 0.04 eV (10%, and 0.14 eV at most).", "host": {"name": "Pd₂Si", "structure": "Fe₂P type", "space_group": "P-62m (189)", "r²SCAN lattice constants, Å": [6.468, 6.468, 3.505], "r²SCAN bulk modulus, GPa": 194, "supercell": "108 sites, at least 11.2 Å from their images", "formation energy, eV per atom": {"r²SCAN": -0.69, "PBEsol": -0.76, "RPBE": -0.66, "optB86b-vdW": -0.67}, "r²SCAN mean Bader charges, e": {"Pd": -0.38, "Si": 0.77}, "r²SCAN chemical potentials, in eV from the pure elements'": {"Pd-rich": {"Pd": 0.0, "Si": -2.08}, "Si-rich": {"Pd": -1.04, "Si": 0.0}}}, "values": {"migration barrier, eV": {"r²SCAN": 1.52, "PBEsol": 1.6, "RPBE": 1.44, "optB86b-vdW": 1.51}, "vacancy's formation energy, eV": {"against pure Pd": {"r²SCAN": 1.57, "PBEsol": 1.71, "RPBE": 1.44, "optB86b-vdW": 1.64}, "Pd-rich": {"r²SCAN": 1.57, "PBEsol": 1.71, "RPBE": 1.44, "optB86b-vdW": 1.64}, "Si-rich": {"r²SCAN": 0.54, "PBEsol": 0.57, "RPBE": 0.45}}, "activation energy with equilibrium vacancies, eV": {"Pd-rich": {"r²SCAN": 2.94, "PBEsol": 3.14, "RPBE": 2.74, "optB86b-vdW": 2.94}, "Si-rich": {"r²SCAN": 1.9, "PBEsol": 1.99, "RPBE": 1.75, "optB86b-vdW": 1.93}}, "binding energy of the lowest pair, eV": {"r²SCAN": 0.15, "PBEsol": 0.17, "RPBE": 0.14, "optB86b-vdW": 0.2}, "activation energy at a fixed concentration of vacancies, eV": {"r²SCAN": 1.36, "PBEsol": 1.43, "RPBE": 1.3, "optB86b-vdW": 1.31}, "the path's highest hop that moves the guest": {"in which": "the guest moves 2.67 Å", "its top over the lowest pair, eV": {"r²SCAN": 1.52, "PBEsol": 1.6, "RPBE": 1.44, "optB86b-vdW": 1.51}}, "directions": "That barrier is for travel along [0 0 1] or any equivalent. A vacancy that goes further than 5.1 Å from the guest wasn't tried, and might open more directions at that barrier.", "migration barrier in all three dimensions (an upper bound), eV": {"r²SCAN": 1.86, "PBEsol": 2.08, "RPBE": 1.76, "optB86b-vdW": 1.93}}, "rates": {"about": "Each is log₁₀ of a rate in s⁻¹, as ν exp(−E/kT) with that functional's energy. ν is 2.3 THz, the frequency in a sine-shaped well of the limiting hop's r²SCAN height, length and mass. That leaves out the entropy and the number of equivalent hops, which can add two or more decades, and an error of 0.1 eV is 0.75 decades at 400 °C.", "one pair's passages over the highest saddle": {"100 °C": {"r²SCAN": -8.1, "PBEsol": -9.2, "RPBE": -7.0, "optB86b-vdW": -8.1}, "400 °C": {"r²SCAN": 1.0, "PBEsol": 0.4, "RPBE": 1.6, "optB86b-vdW": 1.0}, "800 °C": {"r²SCAN": 5.2, "PBEsol": 4.9, "RPBE": 5.6, "optB86b-vdW": 5.3}}}, "the lowest form, in r²SCAN": {"form": "The guest is on a site of Pd, 0.07 Å from its centre. Empty site: Pd (2.9 Å from the guest).", "guest's nearest atoms' distances, Å": {"Si": [2.33, 2.35, 2.35, 2.37], "Pd": [2.9, 2.9, 2.91, 2.91, 2.91, 2.92, 3.0]}, "guest's Bader charge, e": -1.41, "guest's Bader volume, Å³": 20.1, "guest's moment, μB": 0.0, "relaxation volume, Å³": -5.4, "atoms around the guest (x y z from it, Å)": "Si -1.49 -1.79 0.00; Si 1.68 -0.05 -1.64; Si 1.68 -0.05 1.64; Si -1.48 1.85 0.00; Pd 0.41 2.25 -1.78; Pd 0.41 2.25 1.78; Pd 0.62 -2.29 -1.69; Pd 0.61 -2.28 1.70; Pd -2.28 0.03 -1.82; Pd -2.28 0.03 1.82; Pd 2.57 1.54 0.00; Pd -0.03 0.01 -3.45; Pd -0.03 0.01 3.46"}, "the highest saddle, in r²SCAN": {"on a hop in which": "the guest moves 2.67 Å", "guest's nearest atoms' distances, Å": {"Si": [2.3, 2.39, 2.45, 2.55], "Pd": [2.79, 2.87, 2.94, 2.94]}, "guest's Bader charge, e": -1.01, "guest's Bader volume, Å³": 21.5, "guest's moment, μB": 0.0, "relaxation volume, Å³": -1.8, "atoms around the guest (x y z from it, Å)": "Si -0.33 -1.65 1.57; Si -0.36 2.15 0.99; Si -0.49 -1.45 -1.91; Si 2.49 0.19 -0.53; Pd 1.12 0.21 -2.54; Pd 1.77 -2.15 -0.68; Pd -1.01 0.43 2.72; Pd 1.49 2.44 -0.71; Pd -2.68 -1.21 1.01; Pd -2.72 1.68 0.87; Si -0.35 2.13 -2.53"}, "path": {"about": "Energies here are r²SCAN's with the quicker settings, over form A, which is the lowest with the final ones. These hops can be repeated without end, and each round advances the guest by 3.51 Å along [0 0 1] on average.", "forms": {"A": {"energy, eV": 0.0, "form": "The guest is on a site of Pd, 0.07 Å from its centre. Empty site: Pd (2.9 Å from the guest)."}, "B": {"energy, eV": 0.16, "form": "The guest is on a site of Pd, 0.08 Å from its centre. Empty site: Pd (2.8 Å from the guest)."}, "C": {"energy, eV": 0.01, "form": "The guest is on a site of Pd, 0.05 Å from its centre. Empty site: Pd (3.6 Å from the guest)."}, "D": {"energy, eV": 0.02, "form": "The guest is on a site of Pd, 0.05 Å from its centre. Empty site: Pd (2.8 Å from the guest)."}, "E": {"energy, eV": 0.21, "form": "The guest is on a site of Pd, 0.13 Å from its centre. Empty site: Pd (2.7 Å from the guest)."}, "F": {"energy, eV": 0.17, "form": "The guest is on a site of Pd, 0.07 Å from its centre. Empty site: Pd (3.5 Å from the guest)."}, "G": {"energy, eV": 0.14, "form": "The guest is on a site of Pd, 0.2 Å from its centre. Empty site: Pd (2.7 Å from the guest)."}, "H": {"energy, eV": 0.29, "form": "The guest is on a site of Pd, 0.05 Å from its centre. Empty site: Pd (3.4 Å from the guest)."}}, "hops": [{"from": "A", "to": "B", "in which": "an atom of Pd moves 2.65 Å", "top, eV": 0.82}, {"from": "B", "to": "C", "in which": "an atom of Pd moves 2.58 Å", "top, eV": 0.99}, {"from": "C", "to": "D", "in which": "an atom of Pd moves 2.5 Å", "top, eV": 0.62}, {"from": "D", "to": "E", "in which": "the guest moves 2.67 Å", "top, eV": 1.51}, {"from": "E", "to": "F", "in which": "an atom of Pd moves 2.66 Å", "top, eV": 0.77}, {"from": "F", "to": "G", "in which": "an atom of Pd moves 2.49 Å", "top, eV": 0.82}, {"from": "G", "to": "H", "in which": "an atom of Pd moves 2.67 Å", "top, eV": 0.99}, {"from": "H", "to": "G", "in which": "an atom of Pd moves 2.67 Å", "top, eV": 0.99}, {"from": "G", "to": "F", "in which": "an atom of Pd moves 2.49 Å", "top, eV": 0.82}, {"from": "F", "to": "E", "in which": "an atom of Pd moves 2.66 Å", "top, eV": 0.77}, {"from": "E", "to": "D", "in which": "the guest moves 2.67 Å", "top, eV": 1.51}, {"from": "D", "to": "C", "in which": "an atom of Pd moves 2.5 Å", "top, eV": 0.62}, {"from": "C", "to": "B", "in which": "an atom of Pd moves 2.58 Å", "top, eV": 0.99}, {"from": "B", "to": "A", "in which": "an atom of Pd moves 2.65 Å", "top, eV": 0.82}]}, "run_times": ["r²SCAN relaxation of the perfect supercell, in our DFT code (108 atoms): 83 s on 16 vCPUs (AMD EPYC).", "r²SCAN single points at the full cutoff, on the fine mesh with a search for lower electronic states, and on the coarse mesh, in our DFT code, 8 runs (107 to 108 atoms): 36 to 69 s each on one H100.", "single points in PBEsol, RPBE, optB86b-vdW, in our DFT code, 4 runs (107 to 108 atoms): 10 to 51 s each on one H100.", "relaxations of a reference crystal or molecule in each functional, in our DFT code, 8 runs (1 to 9 atoms): 6 to 138 s each on 8 vCPUs (AMD EPYC, Intel Xeon 6975P-C).", "a search for forms and paths with the learned potential PET-OMat-S 1.0, which only proposes structures (107 atoms): 903 s on 8 vCPUs (AMD EPYC).", "a stretch of the search for the lowest path, which is many r²SCAN relaxations and elastic bands, in our DFT code (107 atoms): 341 s on one H100.", "a search for single sites' forms with the learned potential PET-OMat-S 1.0, which only proposes structures, 2 runs (107 to 108 atoms): 82 to 696 s each on 4 vCPUs (Intel Xeon).", "r²SCAN relaxations of one site, in our DFT code, 2 runs (107 to 108 atoms): 523 to 579 s each on 8 vCPUs (AMD EPYC 9755, Intel Xeon)."]}